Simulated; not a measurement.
{"formula": "Pr3ReO8", "space_group": "P2_1/c", "property": "orbital make-up of the electronic states", "method": {"name": "r²SCAN, with Löwdin's projections of the states", "program": "our DFT code", "known_error": "In our tests on 61 crystals, our DFT code and VASP agreed within 0.05 eV on a centre and 1 point on a share nine times in ten, but another choice of orbitals often changes a share by 10 to 60% of itself, and typically moves a centre by 0.1 eV, or by 0.3 for an early metal's d and 0.7 for a metal's p."}, "notes": ["Our DFT code projects the states on free atoms' orbitals, made orthogonal by Löwdin's method, and our own script averages over energy, so counts and shares are approximate.", "A shell's centre is the mean energy of the middle 80% of its filled states, over all its element's atoms, and its marks are the means around their 10% and 90% points. Its count includes its share of the bonds, so a formally empty shell has one too.", "What a shell has below the lowest energy that is counted, as in the 2s bands of N, O and F, is left out, so its count can be short.", "Energies are from the valence-band top, and states are counted down to −12 eV. A shell may have gaps between its marks, so its centre is a mean and needn't be a level. Weight in a distant band can pull a mark far out, and the centre too.", "The shares of the highest filled and the lowest empty state are means over any states that are degenerate with them. Those within 0.3 eV can differ, since a flatter band nearby can outweigh that state.", "The rest of the states lies in shells that aren't named, such as most elements' outer s, or in no orbital, as between the atoms. Most metals' empty p shells aren't projected on, so their neighbours' counts and shares take in part of that weight.", "The d shell of Pr is wide enough to take in part of the neighbours' states, so its weight in the filled states can be too high.", "These states are calculated without spin–orbit coupling, which would split Re 5d.", "The remaining notes are on the crystal's structure and ground state.", "Pr is calculated as trivalent, with its 4f electrons held in the core, so their moment and levels are left out. Its PAW file is pslibrary's, regenerated with an added f projector that was set by agreement with VASP.", "Pr's filled 4f level can really lie above the anions' bands, and narrow the gap greatly.", "The gap in r²SCAN is usually too narrow, unless a real 4f level lies inside it.", "The ground state's values with spin–orbit coupling are our DFT code's without it, plus the changes that VASP finds in r²SCAN, since our DFT code can't add it with our PAW files that hold 4f electrons in the core."], "caution": "The crystal's structure or ground state is in some doubt; see the notes after the results.", "values": {"filled_shells": {"Pr 5d": {"electrons_per_atom": 1.2, "centre_eV": -2.19, "lower_mark_eV": -4.9, "upper_mark_eV": -0.7}, "Re 5d": {"electrons_per_atom": 3.8, "centre_eV": -5.14, "lower_mark_eV": -5.6, "upper_mark_eV": -4.0}, "O 2p": {"electrons_per_atom": 4.8, "centre_eV": -1.99, "lower_mark_eV": -5.0, "upper_mark_eV": -0.4}}, "shares_within_0.3_eV_of_the_valence_band_top_percent": {"O 2p": 93, "Pr 5d": 3, "Re 5d": 1, "the rest": 3}, "shares_within_0.3_eV_of_the_conduction_band_bottom_percent": {"Re 5d": 54, "O 2p": 35, "Pr 5d": 8, "the rest": 4}, "shares_of_the_highest_filled_state_percent": {"O 2p": 91, "Pr 5d": 4, "Re 5d": 2, "the rest": 3}, "shares_of_the_lowest_empty_state_percent": {"Re 5d": 54, "O 2p": 33, "Pr 5d": 10, "the rest": 3}}, "structure": {"cell": {"a": 7.51, "b": 6.207, "c": 15.036, "beta": 110.52}, "sites": [["Pr", "4e", 0.0987, 0.2394, 0.2003], ["Pr", "4e", 0.1614, 0.2041, 0.4467], ["Pr", "4e", 0.3968, 0.6886, 0.334], ["Re", "4e", 0.3205, 0.7449, 0.091], ["O", "4e", 0.0976, 0.701, 0.9849], ["O", "4e", 0.1456, 0.0279, 0.8391], ["O", "4e", 0.1719, 0.658, 0.1676], ["O", "4e", 0.1834, 0.5279, 0.8269], ["O", "4e", 0.2536, 0.0376, 0.0954], ["O", "4e", 0.373, 0.0456, 0.5907], ["O", "4e", 0.4714, 0.7014, 0.5226], ["O", "4e", 0.476, 0.2056, 0.7926]], "relaxed_in": "r²SCAN", "starting_structure": "a measured one from the Crystallography Open Database"}, "ground_state": {"method": "r²SCAN", "program": "our DFT code", "energy_above_hull_meV_per_atom": 0, "magnetic_order_without_4f_moments": "none"}, "notes_on_the_results": {"notes": ["The remaining notes are on the crystal's structure and ground state.", "Learned potentials relaxed some other structures of this formula and put them higher, and DFT didn't calculate them, so one may still be lower."]}, "run_times": {"this_property": ["Our DFT code, r²SCAN single point with density of states (48 atoms, 48 k-points, 288-point k-mesh for the density of states): 3.0 min on 16 vCPUs (AMD EPYC)."]}}